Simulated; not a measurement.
{"material": "rutile TiO₂ with 3 B for Ti and 1 interstitial B in 16 formula units, in the lowest arrangement found, stress-free", "wanted": "its energy against competing phases", "series": ["rutile TiO₂ with 3 M for Ti and 1 interstitial M in 16 formula units, in the lowest arrangement found, stress-free: M changes", "rutile TiO₂ with n times 3 B for Ti and 1 interstitial B, in the lowest arrangement found, stress-free: the share changes"], "method": "Plane-wave PAW DFT in VASP 6.6.1 (a patched build, r10 and r13), at 0 K and without spin, in a neutral periodic cell, Ti₁₃B₄O₃₂. It has a cutoff of 600 eV, mostly the GW potentials, a correction for Pulay stress, and 8 k-points, moved a quarter of a step off Γ. The learned potential PET-MAD relaxed all 147 distinct arrangements of the added and missing atoms. It then searched for distortions from 222 shaken starts, and PBEsol relaxed its lowest 5 minima and went on from the lowest. The arrangements had two searches, of which the second and longer favoured symmetric ones, and replaced the first only if PBEsol put it 3 meV per formula unit lower. As the cell repeats, its added B atoms form endless rows of sites under 4.7 Å apart, with the arrangement that is lowest in r²SCAN+rVV10 and PBEsol. Each functional relaxed the atoms and the lattice itself, and went on downhill wherever a vibration at Γ was unstable, alone or with a strain, whose stiffness was taken from the learned potential. So only distortions with this cell's period were tried. PBEsol had put another form of the rutile cell, with 0.8% less volume, within 1 meV per formula unit of its own, so r²SCAN+rVV10 and the LDA then relaxed it too. Since the functionals then had different forms of the rutile cell, r²SCAN+rVV10, PBEsol and the LDA each relaxed another functional's form too. That gave no minimum of this phase over 0.5 meV per formula unit below the one that each functional already had, which may be such a form itself. Each functional's values are for the lowest minimum of this phase that it reached, to within 0.5 meV per formula unit, and any force constants that it takes from PBEsol are for PBEsol's own relaxation of that form or of its start. Each other phase has its own search and relaxations, in a cell and on a k-mesh of its own. HSE06's energies are for the r²SCAN+rVV10 structures, as PBEsol's on a fine k-mesh plus the hybrid's change from it on a coarse one.", "definitions": "A formula unit is that of the undoped host, TiO₂, with its share of any added or missing atoms. Energies have no zero-point or thermal part, and no surfaces. A cell's framework is the bonds of the cations on Ti's sites, up to 1.3 times each one's mean length. The cell counts as its phase while it keeps most of the ideal framework's bonds, gains few others, and keeps roughly its shape, so it may be tilted, distorted, or rebuilt around a dopant. Coordinations are Hoppe's effective ones.", "known_errors": ["Against measurements, where the first method is judged by marks that were set beforehand.", "The enthalpy from undoped rutile to anatase, brookite and α-PbO₂-type TiO₂, in r²SCAN+rVV10, PBEsol, the LDA and HSE06: 3 changes are off by 169%, 287%, 240% and 305% of their mean size (mark 50%); the sign is right in 0, 0, 0 and 0 of 3 (mark 100%). That misses.", "Every method here puts undoped anatase, brookite and α-PbO₂-type TiO₂ below rutile, though all three are measured to lie above it.", "In four cases, finer k-meshes moved these energies by up to 1.5 meV per formula unit (6% of that difference), and HSE06's by up to 4 meV (1% of that one).", "A doped cell is one arrangement, and not an average over them. So the arrangement, and the cell's shape, can decide the sign of a change, and of a trend with the share.", "The learned potential slightly favours polar forms. Of the first 135 cells that were searched again from another seed, two ended lower, by 1 and 4 meV per formula unit. "], "doubts": ["Some of these results are doubtful; see the notes after them."], "the anatase phase's energy over the rutile one's, in meV per formula unit": {"r²SCAN+rVV10": 60.5, "PBEsol": 9.4, "LDA": 48.4, "HSE06": -16.7, "methods_agree_on_the_sign": "no"}, "changes": {"from": "rutile TiO₂, stress-free", "the anatase phase's energy over the rutile one's, in meV per formula unit": {"r²SCAN+rVV10": 64.8, "PBEsol": 72.2, "LDA": 83.0, "HSE06": 74.6, "methods_agree_on_the_sign": "yes"}}, "each_phase_in_r²SCAN+rVV10": {"rutile": {"space_group": "P1", "a_b_c_A": [4.669, 4.604, 2.866], "volume_per_formula_unit_A3": 30.8, "mean_bond_A_and_coordination": {"Ti": [1.934, 5.4], "B": [1.409, 3.2]}, "framework's_bonds": {"ideal": 96, "lost": 9, "new": 0}, "largest_shift_from_an_ideal_site_A": 1.14, "HSE06_gap_eV": 3.58}, "anatase": {"space_group": "P1", "a_b_c_A": [3.817, 3.801, 9.288], "volume_per_formula_unit_A3": 33.66, "mean_bond_A_and_coordination": {"Ti": [1.928, 5.4], "B": [1.397, 3.2]}, "framework's_bonds": {"ideal": 96, "lost": 10, "new": 0}, "largest_shift_from_an_ideal_site_A": 1.11, "HSE06_gap_eV": 4.31}}, "notes_on_the_results": {"doubts": ["The rutile cell ends in another form in the LDA than in r²SCAN+rVV10 and PBEsol, so their values are for different structures, in which some distances differ by about 0.8 Å or more, even at one volume.", "The rutile cell is partly rebuilt, since in the LDA its framework has 1 bond that the ideal phase lacks."]}, "run_times": ["a search with the learned potential PET-MAD, 2 runs (49 atoms): 494 to 671 s each on 16 vCPUs (AMD EPYC).", "a search with the learned potential PET-MAD, 2 runs (49 atoms): 658 to 683 s each on 32 vCPUs (AMD EPYC).", "PBEsol relaxation in VASP, 14 runs (49 atoms): 187 to 751 s each on 32 vCPUs (AMD EPYC, Intel Xeon).", "PBEsol forces on displaced atoms in VASP, 49 runs (49 atoms): 893 to 2,606 s each on 32 vCPUs (AMD EPYC, Intel Xeon).", "r²SCAN+rVV10 relaxation in VASP, 5 runs (49 atoms): 1,071 to 1,698 s each on 32 vCPUs (AMD EPYC, Intel Xeon).", "PBEsol permittivity and Born charges by perturbation theory in VASP, 4 runs (49 atoms): 1,574 to 3,451 s each on 32 vCPUs (AMD EPYC, Intel Xeon).", "r²SCAN+rVV10 forces on displaced atoms in VASP, 16 runs (49 atoms): 979 to 1,796 s each on 32 vCPUs (AMD EPYC, Intel Xeon).", "LDA relaxation in VASP, 5 runs (49 atoms): 255 to 746 s each on 32 vCPUs (AMD EPYC, Intel Xeon).", "LDA forces on displaced atoms in VASP, 16 runs (49 atoms): 218 to 2,111 s each on 32 vCPUs (AMD EPYC, Intel Xeon).", "r²SCAN+rVV10 relaxation under constant forces in VASP, 4 runs (49 atoms): 1,450 to 2,684 s each on 32 vCPUs (AMD EPYC).", "r²SCAN+rVV10 levels on a fine mesh in VASP (49 atoms): 1,907 s on 32 vCPUs (AMD EPYC).", "PBEsol relaxation under constant forces in VASP, 2 runs (49 atoms): 690 to 911 s each on 32 vCPUs (AMD EPYC).", "PBEsol levels on a fine mesh in VASP, 3 runs (49 atoms): 677 to 1,016 s each on 32 vCPUs (AMD EPYC).", "LDA permittivity and Born charges by perturbation theory in VASP (49 atoms): 1,841 s on 32 vCPUs (AMD EPYC).", "LDA relaxation under constant forces in VASP, 2 runs (49 atoms): 640 to 712 s each on 32 vCPUs (AMD EPYC, Intel Xeon).", "LDA levels on a fine mesh in VASP (49 atoms): 427 s on 32 vCPUs (Intel Xeon).", "HSE06 single point in VASP, 2 runs (49 atoms): 1,266 to 1,866 s each on 32 vCPUs (AMD EPYC, Intel Xeon).", "dielectric-dependent hybrid single point in VASP (49 atoms): 1,329 s on 32 vCPUs (Intel Xeon)."]}